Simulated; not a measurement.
{"formula": "In4Sn3O12", "space_group": "P1", "property": "surface energy and band edges", "of": {"face": "(2 0 -1)", "terminations": ["2 O, with 2 O at 0.22 Å and O at 0.33 Å beneath it as cut", "O, with O at 0.12 Å and O at 0.32 Å beneath it as cut"]}, "method": {"name": "r²SCAN on a slab, with HSE06 for the band edges that are marked so", "program": "dft", "known_error": "In our tests on ten faces, ionisation energies were on average 0.4 eV off in HSE06 and 0.8 in r²SCAN, and up to 1.1 and 1.7 too low (MgO), and seven faces' affinities 0.3 and 0.4 eV off on average, and up to 0.9 and 1.2; the surface energy is untested."}, "notes": ["The band edges are the crystal's own, and leave out the face's states in the gap, which either side may hold.", "The cut breaks 8.8 In–O (2.11 to 2.62 Å) and 6.3 Sn–O (2.03 to 2.14 Å) bonds per nm², for the two new faces together.", "The slab's two sides differ, so its energy and stress are their means, and any pair of numbers is in the order of the terminations.", "The slab is bare and stoichiometric. A learned potential (PET-OMat) chose its cut and starting positions, from which r²SCAN relaxed it, with its middle held. A reconstruction may have been missed.", "The values leave out spin–orbit coupling.", "The remaining notes are on the crystal's structure and ground state.", "The gap of an oxide of Zn, Cd, In or tetravalent Sn in r²SCAN is often half the real one."], "values": {"mean_surface_energy_J_per_m2": 1.13, "ionisation_energy_eV": [7.43, 7.29], "electron_affinity_eV": [5.65, 5.5], "ionisation_energy_hse06_eV": [8.15, 7.99], "electron_affinity_hse06_eV": [5.41, 5.24], "filled_surface_states_above_valence_top_eV": 0.6, "mean_tensile_surface_stress_averaged_over_directions_N_per_m": 3.9, "outer_atoms_move_out_from_slab_middle_A": [{"O": -0.01}, {"O": -0.13}]}, "structure": {"cell": {"a": 6.184, "b": 6.242, "c": 6.273, "alpha": 99.47, "beta": 99.46, "gamma": 99.46}, "sites": [["In", "1a", 0, 0, 0], ["In", "1a", 0.0924, 0.5525, 0.2547], ["In", "1a", 0.5343, 0.2897, 0.18], ["In", "1a", 0.7058, 0.8153, 0.4666], ["Sn", "1a", 0.2558, 0.0831, 0.5444], ["Sn", "1a", 0.3968, 0.6902, 0.8627], ["Sn", "1a", 0.7922, 0.3746, 0.7243], ["O", "1a", 0.0781, 0.5859, 0.9063], ["O", "1a", 0.2159, 0.2647, 0.294], ["O", "1a", 0.3022, 0.7595, 0.5544], ["O", "1a", 0.3403, 0.0032, 0.9568], ["O", "1a", 0.4521, 0.373, 0.7511], ["O", "1a", 0.478, 0.6252, 0.1739], ["O", "1a", 0.574, 0.105, 0.4609], ["O", "1a", 0.7147, 0.7684, 0.8058], ["O", "1a", 0.8106, 0.2736, 0.0248], ["O", "1a", 0.8144, 0.4975, 0.4479], ["O", "1a", 0.9856, 0.1179, 0.6822], ["O", "1a", 0.9841, 0.8667, 0.2874]], "relaxed_in": "r²SCAN", "starting_structure": "a calculated one from the Materials Project", "slab": {"atoms": 114, "thickness_A": 17.5, "surface_cell": {"a": 6.24, "b": 13.04, "gamma": 103.7}}}, "ground_state": {"method": "r²SCAN", "program": "dft", "energy_above_hull_meV_per_atom": 40, "magnetic_order": "none"}, "run_times": {"this_property": ["The learned potential PET-OMat, first guess at the structure, which DFT may not use (19 atoms): 10 s on 4 vCPUs (AMD EPYC).", "The learned potential PET-OMat, screening and relaxations of candidate slabs, 5 runs (at most 128 atoms): from 80 s (1 face) to 12 min (21 faces) on 16 vCPUs (AMD EPYC), summing to 20 min.", "r²SCAN single point, 25 runs: from 8 s (19 atoms, 81 k-points) to 12 min (171 atoms, 28 k-points, cell with vacuum) on 16 vCPUs, summing to 59 min.", "r²SCAN single point, 2 runs (19 atoms): 20 s (56 k-points) and 26 s (72 k-points) on 4 vCPUs (AMD EPYC).", "r²SCAN relaxation in a fixed cell, 6 runs (cell with vacuum): from 49 s (76 atoms, 6 k-points, 6 steps) to 3.1 min (171 atoms, 4 k-points, 6 steps) on 16 vCPUs (AMD EPYC), summing to 11 min.", "r²SCAN single point with band energies, 3 runs (cell with vacuum): from 3.1 min (114 atoms, 8 k-points, bands at 17 k-points) to 6.0 min (171 atoms, 6 k-points, bands at 17 k-points) on 16 vCPUs (AMD EPYC), summing to 13 min.", "r²SCAN single point with band energies, 2 runs (19 atoms, bands at 1 k-point): 13 s (36 k-points) and 20 s (48 k-points) on 4 vCPUs (AMD EPYC).", "HSE06 single point with band energies (19 atoms, 48 k-points, bands at 1 k-point): 44 s on 16 vCPUs (AMD EPYC).", "HSE06 single point, 2 runs (114 atoms, 2 k-points, cell with vacuum): 37 to 58 min each on 32 vCPUs.", "HSE06 single point (76 atoms, 2 k-points, cell with vacuum): 14 min on 16 vCPUs (AMD EPYC).", "Together these used 82 vCPU-hours.", "These runs were for 5 cuts of its faces together."]}}